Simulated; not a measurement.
{"formula": "MgWO4", "space_group": "P2/c", "property": "the optical frequencies, with the atoms that move in each", "method": {"name": "lattice dynamics at Γ, starting from the crystal as relaxed in optB88-vdW", "program": "VASP 6.6.1", "run_in": "optB88-vdW", "as_run": ["VASP calculated the vibrations at Γ from displacements in optB88-vdW, for the relaxed crystal."], "in_general": "The harmonic frequencies at the zone centre of the primitive cell are calculated in the ground state's own method and magnetic order, for a metal or an insulator. They leave out the longitudinal shift, anharmonicity and the rest of the zone, so they can't show that a crystal is stable. Against 15 or more crystals' measurements, r²SCAN's and HSE06's highest frequency was typically 2 or 3% off, more if soft. Our DFT code gives the force constants, or VASP the forces on displaced atoms, from which our own scripts take them. The scripts impose the crystal's symmetry and the acoustic sum rule, and find the modes."}, "notes": ["VASP calculated the vibrations at Γ from displacements in optB88-vdW, for the relaxed crystal."], "structure": {"cell": {"a": 4.703, "b": 5.721, "c": 4.958, "beta": 90.52}, "sites": [["Mg", "2e", 0, 0.171, 0.25], ["W", "2f", 0.5, 0.6817, 0.25], ["O", "4g", 0.2423, 0.1225, 0.5992], ["O", "4g", 0.2832, 0.3923, 0.0642]], "relaxed_in": "optB88-vdW", "starting_structure": "a measured one from the Crystallography Open Database"}, "values": {"lowest_optical_vibration_at_Γ_in_cm⁻¹": 97, "highest_vibration_at_Γ_without_the_longitudinal_shift_in_cm⁻¹": 893}, "notes_on_the_results": {"notes": ["Optical vibrations at Γ in cm⁻¹, each with the element that has the largest share of its kinetic energy: 97 (90% W), 148 (80% W), 181 (52% W), 190 (71% O), 213 (58% O), 238 (78% O), 261 (80% Mg), 263 (82% Mg), 269 (86% O), 278 (48% Mg), 291 (66% O), 295 (73% Mg), 309 (94% O), 327 (93% O), 335 (89% O), 347 (68% Mg), 350 (95% O), 356 (62% Mg), 387 (68% O), 410 (96% O), 433 (97% O), 457 (93% O), 496 (96% O), 499 (97% O), 534 (98% O), 555 (89% O), 660 (96% O), 665 (96% O), 696 (97% O), 766 (89% O), 796 (92% O), 845 (99% O), 893 (96% O). In a polar crystal these are the transverse frequencies.", "Each element's frequency in cm⁻¹, if one of its atoms moved in every primitive cell, all in step, with the other atoms held, as a root mean square over sites and directions: Mg 298, W 250 and O 514. The root mean square of all the frequencies at Γ, with the three acoustic ones as zero, is 449 cm⁻¹."]}, "run_times": {"this_calculation": ["VASP, optB88-vdW forces in one displaced cell for Γ phonons, 20 runs (12 atoms, 72 k-points): 2.8 to 12 min each on 16 vCPUs, summing to 2.3 h."]}}